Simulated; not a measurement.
{"formula": "La2Rh3In", "space_group": "R-3m", "property": "relaxed structure and formation energy", "method": {"name": "r²SCAN", "program": "dft", "known_error": "On alloys and other crystals with few anions or none in our tests, it missed measured formation enthalpies by 0.05 eV per atom and volumes by 1.5% on average. Its competing phases and elements may have used any of our builds. Put on one zero, their energies agreed within 0.13 meV per atom in nine of ten, but about one magnetic run in fifty ended in another state."}, "notes": ["A learned potential took the relaxation's first steps, and DFT finished it. No distortion of lower symmetry was looked for, except any that an order of spins or orbitals brings, so the crystal may be unstable against one.", "The hull is built from a list of measured and predicted phases of these elements, in the same method. Most of those were relaxed by a learned potential and then loosely by DFT, which in a few left the potential's cell as it was.", "In our tests the cohesive energies of 22 transition metals missed by 0.4 eV per atom on average, and a compound carries its elements' errors in proportion.", "The states at the Fermi level are averaged over about 0.1 eV.", "The formation energy is relative to double hcp La, fcc Rh and tetragonal In.", "Our list of phases has no other structure of this formula, so none was compared."], "structure": {"cell": {"a": 5.875, "c": 12.347}, "sites": [["La", "6c", 0, 0, 0.3646], ["Rh", "9d", 0.5, 0, 0.5], ["In", "3a", 0, 0, 0]], "relaxed_in": "r²SCAN", "before_relaxation": {"source": "a guess, made by putting other elements into a known structure and scaling its cell", "space_group": "R-3m", "cell": {"a": 5.775, "c": 13.157}, "sites": [["La", "6c", 0, 0, 0.3749], ["Rh", "9d", 0.5, 0, 0.5], ["In", "3a", 0, 0, 0]]}}, "values": {"formation_energy_eV_per_atom": -0.741, "energy_above_hull_meV_per_atom": 36, "cohesive_energy_eV_per_atom": 5.17, "band_gap_eV": 0.0, "states_at_fermi_level_per_eV_per_atom": 0.41, "unenhanced_sommerfeld_coefficient_mJ_per_K2_per_mol_of_atoms": 0.98, "density_g_per_cm3": 9.47, "volume_Å3_per_atom": 20.5, "magnetic_order": "none", "dimensions_of_bonding": 3, "is_polar": false, "nearest_neighbours_Å": {"Rh–In": 2.67, "La–Rh": 2.97}, "neighbours": {"La": "9 Rh (3 at 2.97 and 6 at 3.38 Å), 4 La (1 at 3.34 and 3 at 3.48 Å) and 3 In at 3.41 Å", "Rh": "2 In at 2.67 Å (180° apart), 4 Rh at 2.94 Å and 6 La (2 at 2.97 and 4 at 3.38 Å) [icosahedron]", "In": "6 Rh at 2.67 Å and 6 La at 3.41 Å [icosahedron]"}, "lowest_mixture_of_other_formulas": [{"formula": "LaRh2", "space_group": "Fd-3m", "share_of_atoms": 0.5, "formation_energy_eV_per_atom": -0.731, "structure_is_from": "the Materials Project"}, {"formula": "LaRhIn", "space_group": "Pnma", "share_of_atoms": 0.5, "formation_energy_eV_per_atom": -0.824, "structure_is_by_analogy": true}], "energy_above_that_mixture_meV_per_atom": 36}, "notes_on_the_results": {"notes": ["No lower state came from starting with parallel spins."]}, "run_times": {"relaxation_and_ground_state": ["The learned potential PET-MAD, first guess at the structure, which DFT may not use (6 atoms): 14 s on 4 vCPUs (AMD EPYC).", "r²SCAN single point, 5 runs (6 atoms): from 7 s (80 k-points, spin-polarised) to 14 s (784 k-points) on 4 vCPUs (AMD EPYC), summing to 49 s.", "r²SCAN relaxation (6 atoms, 7×7×7 k-mesh, 5 steps): 13 s on 4 vCPUs (AMD EPYC).", "r²SCAN single point with band energies (6 atoms, 500 k-points, bands at 247 k-points): 20 s on 4 vCPUs (AMD EPYC).", "Together these used 6.4 vCPU-minutes."]}}